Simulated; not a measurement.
{"formula": "HgZnTe2", "space_group": "P-4m2", "property": "surface energy and band edges", "of": {"face": "(1 0 0)", "terminations": ["HgTe, with ZnTe at 2.22 Å beneath it as cut", "ZnTe, with HgTe at 2.22 Å beneath it as cut"]}, "method": {"name": "r²SCAN+rVV10 on a slab, with HSE06 for the band edges that are marked so", "program": "dft", "known_error": "In our tests on ten faces, ionisation energies were on average 0.4 eV off in HSE06 and 0.8 in r²SCAN, and up to 1.1 and 1.7 too low (MgO), and seven faces' affinities 0.3 and 0.4 eV off on average, and up to 0.9 and 1.2; the surface energy is untested."}, "notes": ["The cut breaks 3.6 Hg–Te (2.81 Å) and 3.6 Zn–Te (2.65 Å) bonds per nm², for the two new faces together.", "The slab's two sides differ, so its energy and stress are their means, and any pair of numbers is in the order of the terminations.", "The slab is bare and stoichiometric. A learned potential (PET-OMat) chose its cut and starting positions, from which r²SCAN+rVV10 relaxed it, with its middle held. A reconstruction may have been missed.", "The remaining notes are on the crystal's structure and ground state.", "The ground state's two gaps alone don't show whether spin–orbit coupling has inverted the bands.", "Without spin–orbit coupling, a narrow gap in r²SCAN+rVV10 of a compound of Sb, Te, Hg or Tl can be too wide as well as too narrow.", "With spin–orbit coupling a gap in r²SCAN+rVV10 is usually too narrow, unless the bands are inverted, so it needn't be nearer the real one than the gap without."], "caution": "Some of these results are doubtful; see the notes after them.", "structure": {"cell": {"a": 4.439, "c": 6.341}, "sites": [["Hg", "1a", 0, 0, 0], ["Zn", "1c", 0.5, 0.5, 0.5], ["Te", "2g", 0, 0.5, 0.2717]], "relaxed_in": "r²SCAN+rVV10", "starting_structure": "a calculated one from the Materials Project", "slab": {"atoms": 24, "thickness_A": 26.6, "surface_cell": {"a": 4.44, "b": 6.34, "gamma": 90.0}}}, "values": {"mean_surface_energy_J_per_m2": 0.34, "ionisation_energy_eV": [5.16, 5.08], "electron_affinity_eV": [4.65, 4.56], "ionisation_energy_hse06_eV": [5.4, 5.3], "electron_affinity_hse06_eV": [4.43, 4.33], "mean_tensile_surface_stress_averaged_over_directions_N_per_m": 0.4, "outer_atoms_move_out_from_slab_middle_A": [{"Hg": -0.6, "Te": 0.16}, {"Zn": -0.57, "Te": 0.28}]}, "ground_state": {"method": "r²SCAN+rVV10", "program": "dft", "energy_above_hull_meV_per_atom": 11, "magnetic_order": "none"}, "notes_on_the_results": {"notes": ["The values leave out spin–orbit coupling, which takes the crystal's gap from 0.51 to 0.26 eV, and can move both band edges. If it inverts the bands, the real face may have states that cross the gap.", "Another cut of this face gives 0.43 J/m².", "The remaining notes are on the crystal's structure and ground state.", "Another structure of this formula, one built by analogy in space group I-42d, lies 8 meV per atom below the crystal."]}, "run_times": {"this_property": ["The learned potential PET-OMat, first guess at the structure, which DFT may not use (4 atoms): 9 s on 4 vCPUs (AMD EPYC).", "The learned potential PET-OMat, screening and relaxations of candidate slabs, 3 runs (at most 128 atoms): from 47 s (1 face) to 2.3 min (12 faces) on 16 vCPUs, summing to 4.0 min.", "r²SCAN+rVV10 relaxation in a fixed cell, 8 runs (cell with vacuum): from 20 s (16 atoms, 16 k-points, 5 steps) to 73 s (48 atoms, 10 k-points, 6 steps) on 16 vCPUs (AMD EPYC), summing to 5.5 min.", "r²SCAN+rVV10 single point, 8 runs: from 11 s (4 atoms, 280 k-points) to 33 s (28 atoms, 6 k-points, cell with vacuum) on 4 vCPUs (AMD EPYC), summing to 2.6 min.", "r²SCAN+rVV10 single point, 9 runs (cell with vacuum): from 16 s (16 atoms, 35 k-points) to 59 s (48 atoms, 21 k-points) on 16 vCPUs (AMD EPYC), summing to 4.6 min.", "r²SCAN+rVV10 single point with band energies, 4 runs (cell with vacuum): from 32 s (24 atoms, 25 k-points, bands at 10 k-points) to 2.2 min (48 atoms, 21 k-points, bands at 21 k-points) on 16 vCPUs (AMD EPYC), summing to 5.0 min.", "r²SCAN+rVV10 single point with band energies, 2 runs (4 atoms, bands at 1 k-point): 7 s (108 k-points) and 9 s (245 k-points) on 4 vCPUs (AMD EPYC).", "HSE06 single point (4 atoms, 108 k-points): 11 s on 16 vCPUs (AMD EPYC).", "HSE06 single point, 4 runs (cell with vacuum): from 35 s (16 atoms, 9 k-points) to 3.2 min (32 atoms, 8 k-points) on 16 vCPUs (AMD EPYC), summing to 7.6 min.", "Together these used 7.3 vCPU-hours.", "These runs were for 4 cuts of its faces together."]}}